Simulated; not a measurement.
{"formula": "LiBiMgO4", "space_group": "Imma", "property": "refractive index and optical absorption", "method": {"name": "r²SCAN by independent particles, moved to HSE06's gap, without excitons, local fields, phonons or spin–orbit coupling", "program": "dft", "known_error": "In our tests on 54 crystals with direct gaps over 1.2 eV, it missed the refractive index measured below the gap by 3% on average, while Abbe numbers were about a quarter too high, and absorption near the edge was often only half the measured."}, "notes": ["If p, d or f levels of Bi form a band edge, spin–orbit coupling mixes them, which can brighten a weak or forbidden transition, though not one that parity forbids, and can shrink the spread between polarisations.", "The onsets share the error of HSE06's gap. In our tests on 150 semiconductors to which it gave 1 to 4 eV, HSE06 missed the measured gap by 0.3 eV on average, and was up to about 1 eV too narrow in ionic ones.", "The remaining notes are on the crystal's structure and ground state.", "The gap in r²SCAN is typically 20 to 30% too narrow, by our tests."], "structure": {"cell": {"a": 6.104, "b": 6.464, "c": 8.672}, "sites": [["Li", "4e", 0, 0.25, 0.6404], ["Bi", "4a", 0, 0, 0], ["Mg", "4c", 0.25, 0.25, 0.25], ["O", "8h", 0, 0.0265, 0.2346], ["O", "8i", 0.2353, 0.25, 0.0049]], "relaxed_in": "r²SCAN", "starting_structure": "a calculated one from the Alexandria database"}, "values": {"refractive_index_at_long_wavelengths": 1.96, "electronic_permittivity": 3.86, "refractive_index_at_589_nm": 2.05, "refractive_index_at_589_nm_by_polarisation": {"along a": 1.96, "along b": 2.04, "along c": 2.14}, "birefringence_at_long_wavelengths": 0.168, "birefringence_at_589_nm": 0.181, "abbe_number": null, "onset_of_direct_absorption_at_1_per_μm_eV": 2.76, "onset_above_band_gap_eV": 0.12, "onset_of_direct_absorption_at_10_per_μm_eV": 3.64, "direct_absorption_at_589_nm_per_μm": 0, "efficiency_of_an_ideal_solar_cell_0.5_μm_thick_by_direct_absorption_percent": 7.3}, "ground_state": {"method": "r²SCAN", "program": "dft", "energy_above_hull_meV_per_atom": 12, "magnetic_order": "none"}, "notes_on_the_results": {"notes": ["Every transition is moved up by 0.84 eV, which makes the least direct gap 2.64 eV, as in HSE06. That is also its band gap.", "The transition across r²SCAN's least direct gap, at Γ, is forbidden or nearly so: its Kane energy 2|p|²/m is under 0.01 eV. The first transition at that point whose mean Kane energy is 1 eV or more lies 0.54 eV higher.", "Some polarisation reaches 1 per μm at 2.71 eV, and at 3.12 eV all of them do, a spread of 0.41 eV. By axis, it is first reached at 2.71 eV along a, 2.91 eV along b and 3.12 eV along c.", "Up to 10 eV, the mean ε₂, smoothed by 0.1 eV, has peaks of 2.2 at 5.5 eV, 4.6 at 7.5 eV and 3.9 at 8.6 eV.", "The mean index rises by 0.0883 from 656 to 486 nm, for an Abbe number of 11.9, which doesn't count, since the crystal absorbs at or near those wavelengths.", "Sunlight (AM1.5G) offers 4.6 mA/cm² above the band gap of 2.64 eV, of which a film 500 nm thick on a mirror, with no reflection at its front, absorbs 3.4. With only the radiative loss of a perfect absorber with that gap, a film's efficiency would be 7.3%."]}, "run_times": {"this_property": ["HSE06 single point with band energies (14 atoms, 4×4×4 k-mesh, bands at 1 k-point): 10 s on 16 vCPUs (AMD EPYC).", "r²SCAN single point with independent-particle optics (14 atoms, 5×5×5 k-mesh, 91 bands, k·p interpolation between the k-points): 55 s on 4 vCPUs (Intel Xeon).", "r²SCAN single point with independent-particle optics (14 atoms, 5×5×5 k-mesh, 1 k-point for the optics, 20 empty bands): 16 s on 4 vCPUs (Intel Xeon).", "Together these used 7.4 vCPU-minutes."]}}